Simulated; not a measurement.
{"formula": "Ca3Pd2Sn4", "space_group": "C2/m", "property": "optical response and colour of a metal", "method": {"name": "r²SCAN", "program": "dft", "known_error": "In our tests on 21 metals, its reflectance near 633 nm missed the measured one by 4 percentage points in the median, but by 19 to 28 in copper, TiN and AuAl₂, and in an earlier test by 38 in VN."}, "notes": ["The spectrum is that of independent particles, without local fields or spin–orbit coupling. The free electrons' damping isn't calculated, but taken as 0.1 eV. The transitions between bands are smeared by 0.1 eV, and their lifetimes, which would smooth peaks and dips, are left out.", "A reflectance is a flat surface's at normal incidence, and the colour is that of its mirror reflection in daylight. They and ε are means over polarisations. The film is free-standing and has that mean ε, and the sunlight is AM1.5G. The sphere is far smaller than the wavelength, and a value for a range is a mean over photon energy. The dip is the lowest clear local minimum from 390 to 750 nm, and its place is only rough.", "The lowest plasmon is taken as the first energy at which ε₁ rises through zero with an ε₂ under 2, or under 5 if that zero is sharp. The strongest peak of energy loss can lie far higher. Over 8 eV ε₁ often grazes zero, so the plasmon can be many eV wide, and another zero could have counted. Its energy hasn't been tested against measurement."], "structure": {"cell": {"a": 11.105, "b": 4.765, "c": 8.998, "beta": 107.33}, "sites": [["Ca", "2a", 0, 0, 0], ["Ca", "4i", 0.3743, 0, 0.3131], ["Pd", "4i", 0.3282, 0, 0.6537], ["Sn", "4i", 0.1008, 0, 0.4138], ["Sn", "4i", 0.2847, 0, 0.9252]], "relaxed_in": "r²SCAN", "starting_structure": "a calculated one from the Alexandria database"}, "values": {"unscreened_plasma_energy_of_free_electrons_eV": 3.22, "least_unscreened_plasma_energy_over_polarisations_eV": 2.26, "polarisation_of_plasmon_and_onset": "in the direction in which the crystal conducts best", "lowest_plasmon_eV": 12.25, "interband_onset_eV": null, "reflectance_percent": {"450 nm": 50, "550 nm": 46, "633 nm": 47, "650 nm": 48}, "permittivity_at_633_nm": {"ε1": 0.44, "ε2": 14}, "dip_in_reflectance": {"wavelength_nm": 600, "reflectance_percent": 46}, "interband_ε2": {"0.5 eV": 52, "0.75 eV": 31, "1 eV": 31, "1.25 eV": 25, "1.5 eV": 18, "2 eV": 13, "3 eV": 13, "5 eV": 5.9}, "colour_CIELAB": {"L*": 74, "a*": 1, "b*": -4, "C*": 4}, "sunlight_absorbed_by_an_opaque_piece_percent": 46, "daylight_through_a_10_nm_film_percent": 30, "width_of_hyperbolic_range_eV": 0.0, "absorption_of_a_small_sphere_in_water_um2_per_um3": {"400 to 700 nm": 18, "700 to 1350 nm": 6.6}, "mean_interband_ε2_from_800_to_2500_nm": 30}, "ground_state": {"method": "r²SCAN", "program": "dft", "energy_above_hull_meV_per_atom": 25, "magnetic_order": "none"}, "notes_on_the_results": {"notes": ["The free electrons' plasma energy is 3.22 eV (4.0 along b, 3.2 at 12° from a and 2.3 at 29° from c). The plasmon is given for light polarised in the direction in which the crystal conducts best. That polarisation's ε₁ first rises through zero at 1.99 eV, but with an ε₂ of 13 that is too damped to count as a plasmon. The lowest zero that is sharp, or has little loss, is the plasmon at 12.25 eV.", "For light polarised in the direction in which the crystal conducts best, the ε₂ of the transitions between bands is already over 1 at 0.3 eV, the lowest energy that is looked at, so no onset is given. A clear window, in which it stays under 1 just above the plasmon, is looked for only where the plasmon lies under 5 eV.", "At 633 nm, by axis, ε is −2.1 + 16i along a, −0.49 + 13i along b and 3.9 + 12i perpendicular to the ab plane. Depending on the polarisation, the reflectance runs from 41 to 52%, a contrast of 11 points.", "The absorption of a small sphere of it in water has no strong, clear peak between 0.5 and 5 eV, but rises to 82 μm² per μm³ by 5 eV. The sphere's plasmon needs ε₁ near −3.5 and a small ε₂.", "From 0.3 eV, the lowest energy that is looked at, to 2.14 eV, ε₁ is negative for one polarisation and positive for another, and that is the widest of several such stretches. But to count as hyperbolic it has to be larger in size than ε₂ in both, and no such range is 0.05 eV wide. Within that stretch it comes nearest at 1.56 eV, where ε is −7.2 + 18i along b and 4.3 + 16i at 34° from a."]}, "run_times": {"this_property": ["r²SCAN single point with independent-particle optics (9 atoms, 288 k-points, 144-point k-mesh for the optics, 151 bands, k·p interpolation between the k-points): 2.1 min on 4 vCPUs (AMD EPYC)."]}}